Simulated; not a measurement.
{"formula": "PdCr(NH3)4O4", "space_group": "I4_1/amd", "property": "relaxed structure and formation energy", "method": {"name": "r²SCAN+rVV10", "program": "dft", "known_error": "On molecular and organic crystals with hydrogen in our tests, none with a Hubbard U, it put 14 formation energies 0.1 eV per atom below their measured enthalpies, and made volumes 5% too small, on average. Its competing phases and elements may have used any of our builds. Put on one zero, their energies agreed within 0.13 meV per atom in nine of ten, but about one magnetic run in fifty ended in another state."}, "notes": ["The hull is built from a list of measured and predicted phases of these elements, in the same method. Most of those were relaxed by a learned potential and then loosely by DFT, which in a few left the potential's cell as it was.", "In our tests the cohesive energies of 22 transition metals missed by 0.4 eV per atom on average, and a compound carries its elements' errors in proportion.", "The formation energy leaves out zero-point energy, which matters with so much hydrogen, and in our tests those of compounds rich in N–H bonds lay 0.06 to 0.19 eV per atom below their measured enthalpies.", "The cohesive energy is relative to free atoms, and not to free molecules.", "A label such as H1 counts that element's sites, in the structure's order.", "Our list of phases has no other structure of this formula, so none was compared.", "In a chromate or an alkali metal's vanadate, the gap in r²SCAN+rVV10 can be too wide, as four were by 15 to 23% in our tests."], "structure": {"origin_choice": 2, "cell": {"a": 7.256, "c": 15.15}, "sites": [["Pd", "4a", 0, 0.75, 0.125], ["Cr", "4b", 0, 0.25, 0.375], ["O", "16h", 0, 0.0646, 0.3127], ["N", "16h", 0, 0.031, 0.1265], ["H", "16h", 0, 0.0674, 0.1922], ["H", "32i", 0.1142, 0.0889, 0.0977]], "relaxed_in": "r²SCAN+rVV10", "before_relaxation": {"source": "a measured one from the Crystallography Open Database", "space_group": "I4_1/amd", "origin_choice": 2, "cell": {"a": 7.318, "c": 15.289}, "sites": [["Pd", "4a", 0, 0.75, 0.125], ["Cr", "4b", 0, 0.25, 0.375], ["O", "16h", 0, 0.0654, 0.3135], ["N", "16h", 0, 0.0287, 0.1268], ["H", "16h", 0, 0.065, 0.194], ["H", "32i", 0.126, 0.081, 0.095]]}}, "values": {"formation_energy_eV_per_atom": -0.755, "energy_above_hull_meV_per_atom": 60, "cohesive_energy_eV_per_atom": 3.79, "band_gap_eV": 2.7, "gap_is_direct": false, "least_direct_gap_eV": 2.73, "density_g_per_cm3": 2.42, "volume_Å3_per_atom": 9.06, "magnetic_order": "none", "dimensions_of_bonding": 0, "is_polar": false, "nearest_neighbours_Å": {"N–H": 1.03, "Cr–O": 1.64, "Pd–N": 2.04}, "neighbours": {"Pd": "4 N at 2.04 Å [PdN₄ square]", "Cr": "4 O at 1.64 Å [CrO₄ tetrahedron]", "O": "1 Cr at 1.64 Å", "N": "3 H at 1.03 Å and 1 Pd at 2.04 Å", "H1": "1 N at 1.03 Å, facing 1 O at 1.83 Å (N–H···O 165°)", "H2": "1 N at 1.03 Å, facing 1 O at 1.94 Å (N–H···O 165°)"}, "lowest_mixture_of_other_formulas": [{"formula": "NH3·H2O", "space_group": "Pbca", "share_of_atoms": 0.636, "formation_energy_eV_per_atom": -0.675}, {"formula": "CrO(OH)", "space_group": "Pmn2_1", "share_of_atoms": 0.182, "formation_energy_eV_per_atom": -1.982, "structure_is_from": "the Materials Project"}, {"formula": "N2", "space_group": "P4_2/mnm", "share_of_atoms": 0.076, "formation_energy_eV_per_atom": -0.047, "structure_is_from": "the Materials Project"}, {"formula": "NH3", "space_group": "P2_13", "share_of_atoms": 0.061, "formation_energy_eV_per_atom": -0.365, "structure_is_from": "the Materials Project"}, {"formula": "Pd", "share_of_atoms": 0.045}], "energy_above_that_mixture_meV_per_atom": 60}, "measured": ["Measured at an unlisted temperature: a = 7.318 Å and c = 15.289 Å (European Journal of Solid State Inorganic Chemistry 30, 681, 1993; COD 1000344). The relaxed volume is 2.6% smaller. In the measured cell, the relaxed fractional coordinates put every atom but H within 0.02 Å of its measured place, and every H within 0.12 Å. A measured place of H is often rough, above all where it was found with X-rays, which hardly see H and put it too near the atom that it is bonded to.", "Measured: volume 9.30 Å³/atom (diffraction)."], "notes_on_the_results": {"notes": ["DFT reaches this structure both by itself and after a learned potential has taken the relaxation's first steps. No distortion of lower symmetry was looked for, except any that an order of spins or orbitals brings, so the crystal may be unstable against one.", "The strongest bonds, judged by their lengths, form separate PdN₄H₁₂ and CrO₄ groups, and the shortest contact between those is O–H at 1.83 Å. Between atoms other than H it is O–N at 2.83 Å.", "The formation energy is relative to fcc Pd (ferromagnetic in r²SCAN+rVV10, unlike the real metal; the moments lower that metal by about 10 meV per Pd atom), antiferromagnetic bcc Cr, O₂ molecules, N₂ molecules and H₂ molecules.", "The relaxed crystal is itself among the listed phases, one from the Materials Project, and the Materials Project or the COD lists a sample in its space group.", "No moments survive from a start with parallel spins.", "The band gap is indirect, from a point near k = (0.33, 0.33, 0) to a point near k = (0, 0, 0.55). The least direct gap lies at Γ. Here k is in the reciprocal axes of the conventional cell."]}, "run_times": {"relaxation_and_ground_state": ["The learned potential PET-OMat, first guess at the structure, which DFT may not use (44 atoms): 13 s on 4 vCPUs (AMD EPYC).", "r²SCAN+rVV10 single point, 2 runs (44 atoms, 32 k-points, spin-polarised): 7 to 8 s each on 16 vCPUs.", "r²SCAN+rVV10 relaxation, 4 runs (44 atoms): from 8 s (16 k-points, 6 steps) to 15 s (32 k-points, 9 steps) on 16 vCPUs (AMD EPYC), summing to 42 s.", "r²SCAN+rVV10 single point with band energies, 2 runs (44 atoms, 32 k-points): 8 s (bands at 26 k-points) and 10 s (bands at 42 k-points) on 16 vCPUs (AMD EPYC).", "Together these used 21 vCPU-minutes."]}}